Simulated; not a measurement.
{"formula": "PaPuGe2O8", "space_group": "I-4m2", "property": "effective masses", "method": {"name": "r²SCAN without spin–orbit coupling or phonons, as the bare bands' conductivity masses, averaged over each edge's carriers at 300 K", "program": "The DFT code and BoltzTraP2 26.3.1"}, "notes": ["A carrier's mass is the harmonic mean over directions.", "The distance to the next band is the least at one k-point, among the states within 0.1 eV of the edge.", "A density-of-states mass is that of one band with both spins which would hold as many carriers.", "The moments are held in their order, which a real crystal may have lost at 300 K. Another order, even of nearly the same energy, can halve or double a heavy mass.", "In reality an actinide's 5f bands are much changed by spin–orbit coupling and by correlation, which are left out, so the figures for any edge that is made of them are only a rough guide.", "Coordinates of k are in the reciprocal axes of the conventional cell.", "The remaining notes are on the crystal's structure and ground state.", "Few compounds of Pa have been made, so a missing competing phase is likelier than usual.", "A partly filled 5f shell has several states in r²SCAN, and a calculation can end in one that is up to 0.1 eV per atom above the lowest, with another gap and another ranking of the magnetic orders.", "r²SCAN puts the filled 5f levels of plutonium too high and the empty ones too low, so the real gap may be much wider than r²SCAN's, as it was by 1.5 to 2 eV in our tests of three dioxides.", "The ground state's two gaps alone don't show whether spin–orbit coupling has inverted the bands.", "With spin–orbit coupling a gap in r²SCAN is usually too narrow, unless the bands are inverted, so it needn't be nearer the real one than the gap without.", "r²SCAN can choose the wrong magnetic order, or give one to a crystal that really has none."], "caution": "Some of these results are doubtful; see the notes after them.", "values": {"electron_mass_mₑ": 26, "electron_masses_by_direction_mₑ": {"in the ab plane": 39, "along c": 16}, "electron_density_of_states_mass_mₑ": 13, "effective_density_of_conduction_states_at_300_K_per_cm3": 1.1e+21, "conduction_bottom_at": "zone-boundary point k = (0.5, 0.5, 0.5)", "distance_to_the_next_conduction_band_of_its_spin_eV": 0.05, "distance_to_the_conduction_bottom_of_the_other_spin_eV": 0.19, "hole_mass_mₑ": 35, "hole_masses_by_direction_mₑ": {"in the ab plane": 40, "along c": 28}, "hole_density_of_states_mass_mₑ": 12, "effective_density_of_valence_states_at_300_K_per_cm3": 1.1e+21, "valence_top_at": "zone-boundary point k = (1, 0, 0)", "distance_to_the_next_valence_band_of_its_spin_eV": 0.12, "distance_to_the_valence_top_of_the_other_spin_eV": "over 3"}, "structure": {"cell": {"a": 7.126, "c": 6.468}, "sites": [["Pa", "2a", 0, 0, 0], ["Pu", "2c", 0, 0.5, 0.25], ["Ge", "2b", 0, 0, 0.5], ["Ge", "2d", 0, 0.5, 0.75], ["O", "8i", 0.1772, 0, 0.6881], ["O", "8i", 0.3105, 0, 0.0762]], "relaxed_in": "r²SCAN", "starting_structure": "a calculated one from the Alexandria database"}, "ground_state": {"method": "r²SCAN", "program": "dft", "energy_above_hull_meV_per_atom": 54, "magnetic_order": "ferromagnetic"}, "notes_on_the_results": {"notes": ["Spin–orbit coupling, which is left out, takes much of r²SCAN's gap, so the real masses may be far from these, and even several times lighter.", "Holes, whose edge lies at the zone-boundary point k = (1, 0, 0): 40.2 mₑ in the ab plane and 27.5 along c, with a harmonic mean of 34.9. Their density-of-states mass, that of one band with both spins which would hold as many carriers as all their valleys do, is 12.5 mₑ. At the edge's own wavevector, the next band of its spin lies 0.40 eV lower. Among the states within 0.1 eV of the edge, that vertical distance falls to about 0.12 eV. The other spin's edge lies about 3.20 eV lower.", "HSE06 puts the conduction bottom at zone-boundary point k = (0.5, 0, 0.5), so the electrons' masses may differ from these.", "The gap of these bands, 0.36 eV, is well under HSE06's, 1.86, so their edges may be other states than the real ones, or have other shapes.", "The remaining notes are on the crystal's structure and ground state.", "The ground state's moments on plutonium are the spins alone, without the orbital moments that spin–orbit coupling brings. The real moments on plutonium, and their order, may be quite different, or they may vanish."], "on_the_method": {"known_error": "We have no test on magnets or on bands as narrow as its electrons' and holes', whose masses depend strongly on the functional, and whose real carriers often hop as small polarons."}}, "run_times": {"this_property": ["r²SCAN single point with band energies, 4 runs (12 atoms, 256 k-points, spin-polarised): from 32 s (bands at 40 k-points) to 2.4 min (bands at 320 k-points) on 16 vCPUs (Intel Xeon), summing to 5.4 min.", "BoltzTraP2, band interpolation and Boltzmann transport (12 atoms, 15 bands, 79 irreducible k-points): 12 s on 4 vCPUs (AMD EPYC).", "Together these used 87 vCPU-minutes."]}}